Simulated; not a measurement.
{"formula": "Zr3Ti3Ge2Si", "space_group": "P-62m", "property": "relaxed structure and formation energy", "method": {"name": "r²SCAN", "program": "dft", "known_error": "On alloys and other crystals with few anions or none in our tests, it missed measured formation enthalpies by 0.05 eV per atom and volumes by 1.5% on average. Its competing phases and elements may have used one too. Put on one zero, their energies agreed within 0.13 meV per atom in nine of ten, but about one magnetic run in fifty ended in another state."}, "notes": ["A learned potential took the relaxation's first steps, and DFT finished it. No distortion of lower symmetry was looked for, except any that an order of spins or orbitals brings, so the crystal may be unstable against one.", "The hull is built from a list of measured and predicted phases of these elements, in the same method. Most of those were relaxed by a learned potential and then loosely by DFT, which in a few left the potential's cell as it was.", "In our tests the cohesive energies of 22 transition metals missed by 0.4 eV per atom on average, and a compound carries its elements' errors in proportion.", "The states at the Fermi level are averaged over about 0.1 eV.", "Our list of phases has no other structure of this formula, so none was compared."], "structure": {"cell": {"a": 7.048, "c": 3.754}, "sites": [["Zr", "3f", 0.4037, 0, 0], ["Ti", "3g", 0.7579, 0, 0.5], ["Ge", "2d", "1/3", "2/3", 0.5], ["Si", "1a", 0, 0, 0]], "relaxed_in": "r²SCAN", "before_relaxation": {"source": "a calculated one from the Open Quantum Materials Database", "space_group": "P-62m", "cell": {"a": 7.072, "c": 3.741}, "sites": [["Zr", "3f", 0.403, 0, 0], ["Ti", "3g", 0.756, 0, 0.5], ["Ge", "2d", "1/3", "2/3", 0.5], ["Si", "1a", 0, 0, 0]]}}, "values": {"formation_energy_eV_per_atom": -0.849, "energy_above_hull_meV_per_atom": 0, "cohesive_energy_eV_per_atom": 5.69, "band_gap_eV": 0.0, "states_at_fermi_level_per_eV_per_atom": 0.53, "unenhanced_sommerfeld_coefficient_mJ_per_K2_per_mol_of_atoms": 1.26, "density_g_per_cm3": 6.07, "volume_Å3_per_atom": 17.94, "magnetic_order": "none", "dimensions_of_bonding": 3, "is_polar": false, "nearest_neighbours_Å": {"Ti–Si": 2.54, "Ti–Ge": 2.73, "Zr–Si": 2.85}, "neighbours": {"Zr": "1 Si at 2.85 Å, 4 Ge at 2.85 Å, 6 Ti (4 at 3.11 and 2 at 3.12 Å) and 6 Zr (4 at 3.71 and 2 at 3.75 Å)", "Ti": "2 Si at 2.54 Å, 2 Ge at 2.73 Å, 2 Ti at 2.96 Å and 6 Zr (4 at 3.11 and 2 at 3.12 Å)", "Ge": "3 Ti at 2.73 Å and 6 Zr at 2.85 Å", "Si": "6 Ti at 2.54 Å and 3 Zr at 2.85 Å"}, "shortest_distances_of_other_pairs_Å": {"Ge–Ge": 3.75, "Si–Si": 3.75}, "lowest_mixture_of_other_formulas": [{"formula": "ZrTiGe", "space_group": "P4/nmm", "share_of_atoms": 0.667, "formation_energy_eV_per_atom": -0.831, "structure_is_from": "our own calculations"}, {"formula": "ZrTiSi", "space_group": "P-62m", "share_of_atoms": 0.333, "formation_energy_eV_per_atom": -0.842, "structure_is_from": "OQMD"}], "energy_above_that_mixture_meV_per_atom": -15}, "notes_on_the_results": {"notes": ["The formation energy is relative to ω-Zr (lower in r²SCAN than its usual form), ω-Ti (lower in r²SCAN than its usual form), diamond Ge and diamond Si.", "The relaxed crystal is itself among the listed phases, one from OQMD.", "No lower state came from starting with parallel or opposed spins."]}, "run_times": {"relaxation_and_ground_state": ["The learned potential PET-MAD, first guess at the structure, which DFT may not use (9 atoms): 15 s on 4 vCPUs (AMD EPYC).", "r²SCAN single point, 9 runs: from 9 s (9 atoms, 250 k-points, light settings) to 39 s (18 atoms, 5×5×5 k-mesh, spin-polarised, light settings) on 4 vCPUs (AMD EPYC), summing to 3.5 min.", "r²SCAN single point, 3 runs (18 atoms, 180 k-points, spin-polarised, light settings): 30 to 50 s each on 16 vCPUs (AMD EPYC), summing to 2.1 min.", "r²SCAN relaxation (9 atoms, 270 k-points, 5 steps): 31 s on 4 vCPUs (AMD EPYC).", "r²SCAN single point with band energies (9 atoms, 396 k-points, bands at 148 k-points): 17 s on 16 vCPUs (AMD EPYC).", "Together these used 55 vCPU-minutes."]}}